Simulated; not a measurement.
{"formula": "C16H22CuN4O10", "space_group": "P-1", "property": "magnetic ground state among collinear orders", "method": {"name": "r²SCAN+rVV10", "program": "dft", "known_error": "On insulators without a U in our tests, it told rightly whether a magnet has a net moment or is an antiferromagnet in 124 of 135, missed measured ordered moments by 0.4 μB on average, and gave an order to 9 of 22 that really have none. Its competing phases and elements may have used any of our builds. Put on one zero, their energies agreed within 0.13 meV per atom in nine of ten, but about one magnetic run in fifty ended in another state."}, "notes": ["The moments are spins alone, and a site's is that within a sphere whose radius is about 0.4 of its atom's shortest bond.", "A label such as O1 counts that element's sites, in the structure's order.", "r²SCAN binds monovalent Cu in oxides too weakly against divalent Cu and the metal, by about 0.1 eV for each Cu atom in our test against measurement. So it makes Cu₂O unstable against CuO and Cu, though the real one is stable.", "Without a U, the gap in r²SCAN+rVV10 of a compound with moments on an open d shell can be several times too narrow."], "caution": "Some of these results are doubtful; see the notes after them.", "values": {"magnetic_order": "ferromagnetic", "kind_of_order_is_decided_in_this_method": false, "net_moment_μB_per_formula_unit": 1.0, "magnetisation_T": 0.026, "site_moments_μB": {"Cu": 0.7, "O1": 0.05, "O2": 0.05}}, "structure": {"cell": {"a": 6.793, "b": 7.878, "c": 9.432, "alpha": 96.72, "beta": 108.7, "gamma": 104.4}, "sites": [["N", "2i", 0.2378, 0.1586, 0.6778], ["N", "2i", 0.277, 0.9276, 0.5264], ["H", "2i", 0.0791, 0.6003, 0.9154], ["H", "2i", 0.2051, 0.3566, 0.8216], ["H", "2i", 0.2054, 0.5663, 0.6379], ["H", "2i", 0.2252, 0.0772, 0.7558], ["H", "2i", 0.2362, 0.4557, 0.3881], ["H", "2i", 0.2717, 0.151, 0.3316], ["H", "2i", 0.3107, 0.8701, 0.6191], ["H", "2i", 0.2783, 0.8674, 0.4256], ["H", "2i", 0.3042, 0.4435, 0.1643], ["H", "2i", 0.36, 0.6318, 0.0047], ["H", "2i", 0.4058, 0.2892, 0.1374], ["Cu", "1a", 0, 0, 0], ["C", "2i", 0.214, 0.7585, 0.1395], ["C", "2i", 0.2201, 0.3239, 0.7116], ["C", "2i", 0.2191, 0.4341, 0.6099], ["C", "2i", 0.236, 0.7003, 0.9872], ["C", "2i", 0.2368, 0.3702, 0.4705], ["C", "2i", 0.2574, 0.2025, 0.4379], ["C", "2i", 0.259, 0.0927, 0.5459], ["C", "2i", 0.2765, 0.8388, 0.8939], ["O", "2i", 0.1419, 0.8902, 0.1602], ["O", "2i", 0.1796, 0.9591, 0.8864], ["O", "2i", 0.2645, 0.6705, 0.2399], ["O", "2i", 0.2758, 0.3278, 0.0994], ["O", "2i", 0.3968, 0.8287, 0.8194]], "relaxed_in": "r²SCAN+rVV10", "starting_structure": "a measured one from the Crystallography Open Database"}, "ground_state": {"method": "r²SCAN+rVV10", "program": "dft", "energy_above_hull_meV_per_atom": 146}, "notes_on_the_results": {"notes": ["The lowest orders that were compared lie within 1 meV per magnetic atom of each other, so in this method the crystal would order only below about 10 K, if at all, unless other pairs of spins couple more strongly.", "The magnetic order is undecided, since the lowest states are too close to rank with confidence. One of them has opposed spins and no net moment, and the values are for another.", "This is the lowest state found from nine collinear starts. With the full k-points, and relaxed only where that promised a gain, the best other state, in which the share of Cu–Cu pairs that are opposed is all at 6.79 Å, none at 7.88 Å and none at 9.43 Å, lies within 0.1 meV per Cu of it."]}}